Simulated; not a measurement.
{"formula": "BiMnO3", "space_group": "C2/c", "property": "magnetic ordering temperature, exchange couplings and magnons", "method": {"name": "r²SCAN linear response, with a classical Monte Carlo", "program": "The DFT code and UppASD 6.0.2", "known_error": "On insulators it came within a fifth of the measured ordering temperature for 10 of 16 in our first test, but within a quarter for only 3 of 11 in a second, where it gave 0.5 to 5 times the measured one."}, "notes": ["The spins are turned slightly, with all the electrons free to relax, and the energy is mapped on E = −Σ J e·e over pairs of unit vectors, so a positive J favours parallel spins.", "The response is on a k-mesh of 108 points, with 212 empty bands and a smearing of 0.05 eV.", "The response leaves out the U with which the crystal was relaxed.", "The Curie–Weiss temperature is much rougher than an ordering temperature, and can have the wrong sign where couplings compete.", "An element's sites are numbered as they come in the structure.", "The values leave out spin–orbit coupling.", "The remaining notes are on the crystal's structure and ground state.", "The ground state's two gaps alone don't show whether spin–orbit coupling has inverted the bands.", "In our tests on oxides, the gap in r²SCAN with a U missed measured ones by 0.5 eV on average, and was about as often too wide as too narrow.", "r²SCAN+U can choose the wrong magnetic order, or give one to a crystal that really has none."], "values": {"curie_temperature_K": null}, "structure": {"cell": {"a": 9.583, "b": 5.635, "c": 9.891, "beta": 110.75}, "sites": [["Bi", "8f", 0.1366, 0.2162, 0.6259], ["Mn", "4c", 0.25, 0.25, 0], ["Mn", "4e", 0, 0.2131, 0.25], ["O", "8f", 0.0981, 0.1731, 0.0813], ["O", "8f", 0.1465, 0.4322, 0.3685], ["O", "8f", 0.147, 0.0455, 0.8358]], "relaxed_in": "r²SCAN+U (U = 1.7 eV on Mn)", "starting_structure": "a calculated one from the Materials Project"}, "measured": ["The measured magnetic order is ferromagnetic, by magnetometry, on a single crystal, at low temperature (Mohamed et al., arXiv:1602.03656, 2016).", "The measured Curie temperature is about 100 K, by magnetometry, on a single crystal (Mohamed et al., arXiv:1602.03656, 2016).", "A real order can be non-collinear, or repeat over a longer distance than any of the few arrangements that are calculated."], "ground_state": {"method": "r²SCAN+U", "program": "dft", "energy_above_hull_meV_per_atom": 22, "magnetic_order": "ferromagnetic"}, "notes_on_the_results": {"notes": ["Since this calculation closes the gap, none of the figures below is given as a value.", "In this calculation it is a metal, although the ground state has a gap, so what follows are a metal's couplings and may be far from the insulator's. Its spins are Mn1 3.99 and Mn2 3.99 μB, with what they induce around them.", "The chief couplings in meV, each with the first atom's number of such neighbours: Mn1–Mn2 +7.4 (2 at 3.80 Å), +19.6 (2 at 4.01 Å), +23.1 (2 at 4.10 Å); Mn2–Mn2 +0.8 (4 at 5.56 Å), +0.2 (2 at 5.56 Å), −2.9 (2 at 8.02 Å); Mn1–Mn1 +0.8 (2 at 5.56 Å), −0.2 (2 at 5.56 Å).", "All of one atom's couplings add up to: Mn1 +103, Mn2 +97.1 meV. The model fades them out between 7 and 14 Å, and each sum is of the faded ones, though the chief couplings are given whole.", "In the model this order is stable against every small turn, so no spiral, canting or other order lies lower.", "In a classical Monte Carlo (UppASD) it orders at 269 K, against 387 K in mean field. The Curie–Weiss temperature is +387 K.", "Magnons, by UppASD's linear spin-wave theory without anisotropy: their band is 100 meV wide, and the stiffness D of ħω = Dq² is 119 meV Å². That is an exchange stiffness A of 3.1 pJ/m. The higher magnons would be broadened by the electrons' spin flips."]}, "run_times": {"this_property": ["r²SCAN single point (20 atoms, 64 k-points, spin-polarised, light settings): 11 s on 16 vCPUs (AMD EPYC).", "r²SCAN single point with exchange couplings (20 atoms, 108 k-points, spin-polarised): 5.4 min on 16 vCPUs (AMD EPYC).", "UppASD, classical Heisenberg Monte Carlo temperature scan with the model's ground state and spin waves (4 spins and 354 couplings per cell, supercells of some thousands of spins): 27 s on 16 vCPUs (AMD EPYC).", "Together these used 97 vCPU-minutes."]}}